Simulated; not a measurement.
{"formula": "Mg7Sn2Bi2", "space_group": "Cmmm", "property": "refractive index and optical absorption", "method": {"name": "r²SCAN by independent particles, moved to HSE06's gap, without excitons, local fields, phonons or spin–orbit coupling", "program": "dft"}, "notes": ["The remaining notes are on the crystal's structure and ground state.", "Without spin–orbit coupling, the gap in r²SCAN of a compound of Pb, Bi or Po can be far wider than the real one, as it is in PbTe and Bi₂Te₃."], "caution": "Some of these results are doubtful; see the notes after them.", "structure": {"cell": {"a": 9.383, "b": 9.742, "c": 6.851}, "sites": [["Mg", "2a", 0, 0, 0], ["Mg", "4l", 0, 0.5, 0.2725], ["Mg", "8m", 0.25, 0.25, 0.2442], ["Sn", "4i", 0, 0.2777, 0], ["Bi", "4h", 0.2241, 0, 0.5]], "relaxed_in": "r²SCAN", "starting_structure": "a calculated one from the Alexandria database"}, "values": {"refractive_index_at_589_nm": null, "onset_of_direct_absorption_at_1_per_μm_eV": null}, "ground_state": {"method": "r²SCAN", "program": "dft", "energy_above_hull_meV_per_atom": 63, "magnetic_order": "none"}, "notes_on_the_results": {"notes": ["The unshifted direct gap is under 0.15 eV. The dipoles grow as one over that gap, and a shift doesn't shrink them, so the absorption near the edge can be far too high. So none of the figures in these notes is given as a value.", "Optical spectrum by independent particles, in the DFT code with r²SCAN, without excitons, local fields, phonons or spin–orbit coupling. Every transition is moved up by 0.05 eV, which makes the least direct gap 0.18 eV, as in HSE06. The band gap in HSE06 is 0.15 eV, and without phonons nothing is absorbed between the two.", "The transition across r²SCAN's least direct gap, at Γ, is forbidden or nearly so: its Kane energy 2|p|²/m is under 0.01 eV. The first one at that point whose mean Kane energy is 1 eV or more lies 1.00 eV higher.", "Averaged over polarisations, absorption reaches 1 per μm (10⁴ cm⁻¹) at 1.00 eV, which is 0.86 eV above the band gap of 0.15 eV, and 10 per μm at 1.83 eV. At 589 nm (2.10 eV) it is 22 per μm. Direct absorption that is under 1 per μm, but can still matter in a thick piece, begins at the least direct gap of 0.18 eV.", "Some polarisation reaches 1 per μm at 0.21 eV, but from 0.26 to 0.63 eV none does, and only at 1.30 eV do they all. So no spread is given. By axis, it is first reached at 0.21 eV along a, 1.30 eV along b and 0.64 eV along c. In between, the strongest absorption falls back to 0.71 per μm, at 0.42 eV.", "Up to 7 eV, the mean ε₂, smoothed by 0.1 eV, has peaks of 0.92 at 0.3 eV and 38 at 3.0 eV.", "With the ions held, the mean permittivity is 15.22 in the static limit, for a long-wave index of 3.90 and a birefringence of 0.162. At 589 nm the mean refractive index is 5.03 (4.82 along a, 5.33 along b and 4.95 along c), with a birefringence of 0.515. That photon's energy lies above the direct gap, so the index there is the real part of a complex one, and can change fast with the wavelength. The mean index rises by 0.5079 from 656 to 486 nm, for an Abbe number of 8.0, which doesn't count, since the crystal absorbs at or near those wavelengths.", "Sunlight (AM1.5G) offers 69.0 mA/cm² above the band gap of 0.15 eV, of which a film 500 nm thick on a mirror, with no reflection at its front, absorbs 55.8. With only the radiative loss of a perfect absorber with that gap, the film's efficiency would be 0.4%.", "With Bi, spin–orbit coupling could lower the edge by anything from almost nothing to about 1.2 eV, and no value from this spectrum is corrected for that. If p, d or f levels of Bi form a band edge, spin–orbit coupling mixes them, which can brighten a weak or forbidden transition, though not one that parity forbids, and can shrink the spread between polarisations."], "on_the_method": {"known_error": "Our tests don't cover a spectrum that fails its checks."}}, "run_times": {"this_property": ["HSE06 single point with band energies, 3 runs (11 atoms, 48 k-points, bands at 4 k-points): 22 to 24 s each on 16 vCPUs (AMD EPYC), summing to 69 s.", "r²SCAN single point with independent-particle optics (11 atoms, 108 k-points, 120 bands, k·p interpolation between the k-points): 74 s on 4 vCPUs (AMD EPYC).", "r²SCAN single point with independent-particle optics (11 atoms, 108 k-points, 1 k-point for the optics, 15 empty bands): 22 s on 4 vCPUs (AMD EPYC).", "Together these used 25 vCPU-minutes."]}}